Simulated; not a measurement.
{"series": "Protons in whole cells of amorphous In–Ga–Zn oxides with In:Ga = 2:1", "what_changes": "Zn's share of the cations, and the rate of cooling where the members' names differ in it", "about": "These values are gathered from the members' own records, and the series may have further members that aren't given here. A pair of members is compared in the methods that have both. The methods disagree on it if two put it in opposite orders, each by more than any stated margin, and it's otherwise too close to tell if one is within that margin. Signs are counted likewise. A percentage is null where the mean size is within the margin. Agreement between methods doesn't show that they're right.", "quantities": [{"quantity": "the mean over cells of the level (+1/−1) between a cell's lowest forms, with H⁻ alone at −1, from the conduction edge, in eV", "methods_and_checks": ["Plane-wave PAW DFT, in periodic amorphous cells of about 72 metal atoms that a learned potential quenched and r²SCAN relaxed. r²SCAN found the structures, and the hybrids are single points there. DD-PBE0 has 1/ε∞ of exact exchange, and HISS is a double range-separated hybrid. \"HSE06, relaxed\" is no single point, but has each structure converged again in HSE06. The hybrids ran only at each cell's weightiest sites and saddles, of which there are mostly 10 to 25. The film wasn't annealed about the proton. At −1, H may be H⁻ on metal, or a hydroxyl beside two electrons that metals trap, which in In–Ga–Zn oxides is usually the lower. The methods share their cells, so they can agree on a difference that is only the cells' scatter, and the margin is only about one standard error of a difference. A formation energy has the Fermi level at the same method's conduction edge, with the atoms at rest, counts O from ½O₂ and H from ½H₂, and has Kumagai and Oba's correction for a charge's images, as the mean over the cell's converged structures at that charge. The level is the Fermi level at which the lowest forms that were found at the two charges tie, wherever they lie in the cell. It's counted from that edge, so one in the gap is negative. We found no measured thermodynamic level or formation energy of this defect in an amorphous film, so those and their trends with composition are unchecked. r²SCAN and HSE06 make H a shallow donor in crystalline ZnO, In₂O₃ and β-Ga₂O₃, as H or muonium is observed to be, while DD-PBE0 and HISS put its (+1/−1) level 0.3 eV under β-Ga₂O₃'s conduction edge. In dense amorphous InGaZnO₄ each method makes the lowest H⁺ stabler than the lowest H⁻ up to the conduction edge, in all eight cells, and in HSE06 no neutral atom was stable at any of 58 sites, as measured carriers and muons imply. A hydroxyl beside two trapped electrons, which was searched after that check, is stabler than the cell's lowest H⁺ at the edge in one of them in DD-PBE0 and HISS, and in none in r²SCAN or HSE06. With no bar set, H⁻'s filled level there (at the 50 or so sites where it stood out from the valence band) was on average 27% shallower in HSE06 than a measured state that grows with H but may be OH's, and 3 to 6% deeper in HISS and DD-PBE0. Five of hydrogen's harmonic wavenumbers in crystalline ZnO and In₂O₃ were 5.3% from measured ones in r²SCAN (root mean square, with the stretches' anharmonicity taken out), which just misses our bar of 5%. HSE06's gap of amorphous InGaZnO₄ is 21% under measured ones, and DD-PBE0's and HISS's are 8 to 9% over."], "members": [{"member": "In:Ga:Zn = 2:1:0, cooled at 10 K/ps", "note": "8 cells have it, and the standard error is about 0.05.", "r²SCAN": 1.28, "HSE06": 1.11, "DD-PBE0": 0.77, "HISS": 0.71, "HSE06, relaxed": 1.07}, {"member": "In:Ga:Zn = 2:1:1, cooled at 10 K/ps", "note": "8 cells have it, and the standard error is about 0.04.", "r²SCAN": 1.15, "HSE06": 1.01, "DD-PBE0": 0.65, "HISS": 0.66, "HSE06, relaxed": 0.96}, {"member": "In:Ga:Zn = 4:2:3, cooled at 10 K/ps", "note": "6 cells have it, and the standard error is about 0.08.", "r²SCAN": 1.11, "HSE06": 0.96, "DD-PBE0": 0.6, "HISS": 0.6, "HSE06, relaxed": 0.92}, {"member": "In:Ga:Zn = 2:1:2, cooled at 10 K/ps", "note": "6 cells have it, and the standard error is about 0.04.", "r²SCAN": 1.19, "HSE06": 1.04, "DD-PBE0": 0.68, "HISS": 0.72, "HSE06, relaxed": 1.0}, {"member": "In:Ga:Zn = 2:1:3, cooled at 10 K/ps", "note": "7 cells have it, and the standard error is about 0.05.", "r²SCAN": 1.11, "HSE06": 0.99, "DD-PBE0": 0.65, "HISS": 0.66, "HSE06, relaxed": 0.96}], "agreement": {"margin": 0.11, "all methods": {"on_each_member's_sign": {"agree": 5, "disagree": 0}, "on_each_pair's_order": {"agree": 0, "disagree": 0, "too_close_to_tell": 10}}, "HSE06 against r²SCAN": {"on_each_member's_sign": {"agree": 5, "disagree": 0}, "on_each_pair's_order": {"agree": 2, "disagree": 0, "too_close_to_tell": 8}, "mean_difference": -0.146, "mean_absolute_difference_as_percent_of_the_mean_size": 12.5, "mean_absolute_difference_in_changes_between_members_as_percent_of_their_mean_size": null}, "DD-PBE0 against r²SCAN": {"on_each_member's_sign": {"agree": 5, "disagree": 0}, "on_each_pair's_order": {"agree": 3, "disagree": 0, "too_close_to_tell": 7}, "mean_difference": -0.498, "mean_absolute_difference_as_percent_of_the_mean_size": 42.6, "mean_absolute_difference_in_changes_between_members_as_percent_of_their_mean_size": null}, "HISS against r²SCAN": {"on_each_member's_sign": {"agree": 5, "disagree": 0}, "on_each_pair's_order": {"agree": 0, "disagree": 0, "too_close_to_tell": 10}, "mean_difference": -0.498, "mean_absolute_difference_as_percent_of_the_mean_size": 42.6, "mean_absolute_difference_in_changes_between_members_as_percent_of_their_mean_size": null}, "HSE06, relaxed against r²SCAN": {"on_each_member's_sign": {"agree": 5, "disagree": 0}, "on_each_pair's_order": {"agree": 1, "disagree": 0, "too_close_to_tell": 9}, "mean_difference": -0.186, "mean_absolute_difference_as_percent_of_the_mean_size": 15.9, "mean_absolute_difference_in_changes_between_members_as_percent_of_their_mean_size": null}}}, {"quantity": "the mean over cells of the level (+1/−1) between a cell's lowest forms, with the lower of H⁻ and a hydroxyl beside two trapped electrons, from the conduction edge, in eV", "methods_and_checks": ["Plane-wave PAW DFT, in periodic amorphous cells of about 72 metal atoms that a learned potential quenched and r²SCAN relaxed. r²SCAN found the structures, and the hybrids are single points there. DD-PBE0 has 1/ε∞ of exact exchange, and HISS is a double range-separated hybrid. \"HSE06, relaxed\" is no single point, but has each structure converged again in HSE06. The hybrids ran only at each cell's weightiest sites and saddles, of which there are mostly 10 to 25. The film wasn't annealed about the proton. At −1, H may be H⁻ on metal, or a hydroxyl beside two electrons that metals trap, which in In–Ga–Zn oxides is usually the lower. The methods share their cells, so they can agree on a difference that is only the cells' scatter, and the margin is only about one standard error of a difference. A formation energy has the Fermi level at the same method's conduction edge, with the atoms at rest, counts O from ½O₂ and H from ½H₂, and has Kumagai and Oba's correction for a charge's images, as the mean over the cell's converged structures at that charge. The level is the Fermi level at which the lowest forms that were found at the two charges tie, wherever they lie in the cell. It's counted from that edge, so one in the gap is negative. At −1, H was also searched throughout the cell as a hydroxyl beside two electrons that metals trap, mostly by drawing two metals together as the O between them made way. That search was at (¼, ¼, ¼), and passed over any form whose undoing left the glass itself lower. Each such form has its own correction for images. It had no hops, so how fast it arises is unknown. We found no measured thermodynamic level or formation energy of this defect in an amorphous film, so those and their trends with composition are unchecked. r²SCAN and HSE06 make H a shallow donor in crystalline ZnO, In₂O₃ and β-Ga₂O₃, as H or muonium is observed to be, while DD-PBE0 and HISS put its (+1/−1) level 0.3 eV under β-Ga₂O₃'s conduction edge. In dense amorphous InGaZnO₄ each method makes the lowest H⁺ stabler than the lowest H⁻ up to the conduction edge, in all eight cells, and in HSE06 no neutral atom was stable at any of 58 sites, as measured carriers and muons imply. A hydroxyl beside two trapped electrons, which was searched after that check, is stabler than the cell's lowest H⁺ at the edge in one of them in DD-PBE0 and HISS, and in none in r²SCAN or HSE06. With no bar set, H⁻'s filled level there (at the 50 or so sites where it stood out from the valence band) was on average 27% shallower in HSE06 than a measured state that grows with H but may be OH's, and 3 to 6% deeper in HISS and DD-PBE0. Five of hydrogen's harmonic wavenumbers in crystalline ZnO and In₂O₃ were 5.3% from measured ones in r²SCAN (root mean square, with the stretches' anharmonicity taken out), which just misses our bar of 5%. HSE06's gap of amorphous InGaZnO₄ is 21% under measured ones, and DD-PBE0's and HISS's are 8 to 9% over."], "members": [{"member": "In:Ga:Zn = 2:1:0, cooled at 10 K/ps", "note": "8 cells have it, and the standard error is about 0.05. In 5 of those cells it rests on a trap that is shallow in r²SCAN, and half or more of such forms ionised in a larger cell.", "r²SCAN": 0.98, "HSE06": 0.81, "DD-PBE0": 0.49, "HISS": 0.5, "HSE06, relaxed": 0.77}, {"member": "In:Ga:Zn = 2:1:1, cooled at 10 K/ps", "note": "8 cells have it, and the standard error is about 0.07. In 3 of those cells it rests on a trap that is shallow in r²SCAN, and half or more of such forms ionised in a larger cell.", "r²SCAN": 0.86, "HSE06": 0.68, "DD-PBE0": 0.32, "HISS": 0.42, "HSE06, relaxed": 0.63}, {"member": "In:Ga:Zn = 4:2:3, cooled at 10 K/ps", "note": "6 cells have it, and the standard error is about 0.10. In 3 of those cells it rests on a trap that is shallow in r²SCAN, and half or more of such forms ionised in a larger cell.", "r²SCAN": 0.96, "HSE06": 0.77, "DD-PBE0": 0.42, "HISS": 0.48, "HSE06, relaxed": 0.72}, {"member": "In:Ga:Zn = 2:1:2, cooled at 10 K/ps", "note": "6 cells have it, and the standard error is about 0.04. In 4 of those cells it rests on a trap that is shallow in r²SCAN, and half or more of such forms ionised in a larger cell.", "r²SCAN": 0.94, "HSE06": 0.76, "DD-PBE0": 0.41, "HISS": 0.49, "HSE06, relaxed": 0.71}, {"member": "In:Ga:Zn = 2:1:3, cooled at 10 K/ps", "note": "7 cells have it, and the standard error is about 0.10. In 3 of those cells it rests on a trap that is shallow in r²SCAN, and half or more of such forms ionised in a larger cell.", "r²SCAN": 0.89, "HSE06": 0.72, "DD-PBE0": 0.38, "HISS": 0.46, "HSE06, relaxed": 0.67}], "agreement": {"margin": 0.14, "all methods": {"on_each_member's_sign": {"agree": 5, "disagree": 0}, "on_each_pair's_order": {"agree": 0, "disagree": 0, "too_close_to_tell": 10}}, "HSE06 against r²SCAN": {"on_each_member's_sign": {"agree": 5, "disagree": 0}, "on_each_pair's_order": {"agree": 0, "disagree": 0, "too_close_to_tell": 10}, "mean_difference": -0.178, "mean_absolute_difference_as_percent_of_the_mean_size": 19.2, "mean_absolute_difference_in_changes_between_members_as_percent_of_their_mean_size": null}, "DD-PBE0 against r²SCAN": {"on_each_member's_sign": {"agree": 5, "disagree": 0}, "on_each_pair's_order": {"agree": 0, "disagree": 0, "too_close_to_tell": 10}, "mean_difference": -0.522, "mean_absolute_difference_as_percent_of_the_mean_size": 56.4, "mean_absolute_difference_in_changes_between_members_as_percent_of_their_mean_size": null}, "HISS against r²SCAN": {"on_each_member's_sign": {"agree": 5, "disagree": 0}, "on_each_pair's_order": {"agree": 0, "disagree": 0, "too_close_to_tell": 10}, "mean_difference": -0.456, "mean_absolute_difference_as_percent_of_the_mean_size": 49.2, "mean_absolute_difference_in_changes_between_members_as_percent_of_their_mean_size": null}, "HSE06, relaxed against r²SCAN": {"on_each_member's_sign": {"agree": 5, "disagree": 0}, "on_each_pair's_order": {"agree": 0, "disagree": 0, "too_close_to_tell": 10}, "mean_difference": -0.226, "mean_absolute_difference_as_percent_of_the_mean_size": 24.4, "mean_absolute_difference_in_changes_between_members_as_percent_of_their_mean_size": null}}}, {"quantity": "the mean over cells of a cell's lowest formation energy at charge +1, with the Fermi level at the conduction edge, in eV", "methods_and_checks": ["Plane-wave PAW DFT, in periodic amorphous cells of about 72 metal atoms that a learned potential quenched and r²SCAN relaxed. r²SCAN found the structures, and the hybrids are single points there. DD-PBE0 has 1/ε∞ of exact exchange, and HISS is a double range-separated hybrid. \"HSE06, relaxed\" is no single point, but has each structure converged again in HSE06. The hybrids ran only at each cell's weightiest sites and saddles, of which there are mostly 10 to 25. The film wasn't annealed about the proton. At −1, H may be H⁻ on metal, or a hydroxyl beside two electrons that metals trap, which in In–Ga–Zn oxides is usually the lower. The methods share their cells, so they can agree on a difference that is only the cells' scatter, and the margin is only about one standard error of a difference. A formation energy has the Fermi level at the same method's conduction edge, with the atoms at rest, counts O from ½O₂ and H from ½H₂, and has Kumagai and Oba's correction for a charge's images, as the mean over the cell's converged structures at that charge. The level is the Fermi level at which the lowest forms that were found at the two charges tie, wherever they lie in the cell. It's counted from that edge, so one in the gap is negative. We found no measured thermodynamic level or formation energy of this defect in an amorphous film, so those and their trends with composition are unchecked. r²SCAN and HSE06 make H a shallow donor in crystalline ZnO, In₂O₃ and β-Ga₂O₃, as H or muonium is observed to be, while DD-PBE0 and HISS put its (+1/−1) level 0.3 eV under β-Ga₂O₃'s conduction edge. In dense amorphous InGaZnO₄ each method makes the lowest H⁺ stabler than the lowest H⁻ up to the conduction edge, in all eight cells, and in HSE06 no neutral atom was stable at any of 58 sites, as measured carriers and muons imply. A hydroxyl beside two trapped electrons, which was searched after that check, is stabler than the cell's lowest H⁺ at the edge in one of them in DD-PBE0 and HISS, and in none in r²SCAN or HSE06. With no bar set, H⁻'s filled level there (at the 50 or so sites where it stood out from the valence band) was on average 27% shallower in HSE06 than a measured state that grows with H but may be OH's, and 3 to 6% deeper in HISS and DD-PBE0. Five of hydrogen's harmonic wavenumbers in crystalline ZnO and In₂O₃ were 5.3% from measured ones in r²SCAN (root mean square, with the stretches' anharmonicity taken out), which just misses our bar of 5%. HSE06's gap of amorphous InGaZnO₄ is 21% under measured ones, and DD-PBE0's and HISS's are 8 to 9% over."], "members": [{"member": "In:Ga:Zn = 2:1:0, cooled at 10 K/ps", "note": "8 cells have it, and the standard error is about 0.05.", "r²SCAN": -1.42, "HSE06": -1.3, "DD-PBE0": -0.97, "HISS": -1.01, "HSE06, relaxed": -1.24}, {"member": "In:Ga:Zn = 2:1:1, cooled at 10 K/ps", "note": "8 cells have it, and the standard error is about 0.05.", "r²SCAN": -1.39, "HSE06": -1.25, "DD-PBE0": -0.89, "HISS": -0.95, "HSE06, relaxed": -1.2}, {"member": "In:Ga:Zn = 4:2:3, cooled at 10 K/ps", "note": "6 cells have it, and the standard error is about 0.05.", "r²SCAN": -1.49, "HSE06": -1.33, "DD-PBE0": -0.98, "HISS": -1.02, "HSE06, relaxed": -1.29}, {"member": "In:Ga:Zn = 2:1:2, cooled at 10 K/ps", "note": "6 cells have it, and the standard error is about 0.06.", "r²SCAN": -1.44, "HSE06": -1.3, "DD-PBE0": -0.96, "HISS": -1.07, "HSE06, relaxed": -1.26}, {"member": "In:Ga:Zn = 2:1:3, cooled at 10 K/ps", "note": "7 cells have it, and the standard error is about 0.06.", "r²SCAN": -1.41, "HSE06": -1.27, "DD-PBE0": -0.94, "HISS": -1.0, "HSE06, relaxed": -1.24}], "agreement": {"margin": 0.09, "all methods": {"on_each_member's_sign": {"agree": 5, "disagree": 0}, "on_each_pair's_order": {"agree": 0, "disagree": 0, "too_close_to_tell": 10}}, "HSE06 against r²SCAN": {"on_each_member's_sign": {"agree": 5, "disagree": 0}, "on_each_pair's_order": {"agree": 0, "disagree": 0, "too_close_to_tell": 10}, "mean_difference": 0.14, "mean_absolute_difference_as_percent_of_the_mean_size": 9.8, "mean_absolute_difference_in_changes_between_members_as_percent_of_their_mean_size": null}, "DD-PBE0 against r²SCAN": {"on_each_member's_sign": {"agree": 5, "disagree": 0}, "on_each_pair's_order": {"agree": 0, "disagree": 0, "too_close_to_tell": 10}, "mean_difference": 0.482, "mean_absolute_difference_as_percent_of_the_mean_size": 33.7, "mean_absolute_difference_in_changes_between_members_as_percent_of_their_mean_size": null}, "HISS against r²SCAN": {"on_each_member's_sign": {"agree": 5, "disagree": 0}, "on_each_pair's_order": {"agree": 0, "disagree": 0, "too_close_to_tell": 10}, "mean_difference": 0.42, "mean_absolute_difference_as_percent_of_the_mean_size": 29.4, "mean_absolute_difference_in_changes_between_members_as_percent_of_their_mean_size": null}, "HSE06, relaxed against r²SCAN": {"on_each_member's_sign": {"agree": 5, "disagree": 0}, "on_each_pair's_order": {"agree": 0, "disagree": 0, "too_close_to_tell": 10}, "mean_difference": 0.184, "mean_absolute_difference_as_percent_of_the_mean_size": 12.9, "mean_absolute_difference_in_changes_between_members_as_percent_of_their_mean_size": null}}}, {"quantity": "the mean over cells of a cell's lowest formation energy at charge −1 as H⁻, with the Fermi level at the conduction edge, in eV", "methods_and_checks": ["Plane-wave PAW DFT, in periodic amorphous cells of about 72 metal atoms that a learned potential quenched and r²SCAN relaxed. r²SCAN found the structures, and the hybrids are single points there. DD-PBE0 has 1/ε∞ of exact exchange, and HISS is a double range-separated hybrid. \"HSE06, relaxed\" is no single point, but has each structure converged again in HSE06. The hybrids ran only at each cell's weightiest sites and saddles, of which there are mostly 10 to 25. The film wasn't annealed about the proton. At −1, H may be H⁻ on metal, or a hydroxyl beside two electrons that metals trap, which in In–Ga–Zn oxides is usually the lower. The methods share their cells, so they can agree on a difference that is only the cells' scatter, and the margin is only about one standard error of a difference. A formation energy has the Fermi level at the same method's conduction edge, with the atoms at rest, counts O from ½O₂ and H from ½H₂, and has Kumagai and Oba's correction for a charge's images, as the mean over the cell's converged structures at that charge. The level is the Fermi level at which the lowest forms that were found at the two charges tie, wherever they lie in the cell. It's counted from that edge, so one in the gap is negative. We found no measured thermodynamic level or formation energy of this defect in an amorphous film, so those and their trends with composition are unchecked. r²SCAN and HSE06 make H a shallow donor in crystalline ZnO, In₂O₃ and β-Ga₂O₃, as H or muonium is observed to be, while DD-PBE0 and HISS put its (+1/−1) level 0.3 eV under β-Ga₂O₃'s conduction edge. In dense amorphous InGaZnO₄ each method makes the lowest H⁺ stabler than the lowest H⁻ up to the conduction edge, in all eight cells, and in HSE06 no neutral atom was stable at any of 58 sites, as measured carriers and muons imply. A hydroxyl beside two trapped electrons, which was searched after that check, is stabler than the cell's lowest H⁺ at the edge in one of them in DD-PBE0 and HISS, and in none in r²SCAN or HSE06. With no bar set, H⁻'s filled level there (at the 50 or so sites where it stood out from the valence band) was on average 27% shallower in HSE06 than a measured state that grows with H but may be OH's, and 3 to 6% deeper in HISS and DD-PBE0. Five of hydrogen's harmonic wavenumbers in crystalline ZnO and In₂O₃ were 5.3% from measured ones in r²SCAN (root mean square, with the stretches' anharmonicity taken out), which just misses our bar of 5%. HSE06's gap of amorphous InGaZnO₄ is 21% under measured ones, and DD-PBE0's and HISS's are 8 to 9% over."], "members": [{"member": "In:Ga:Zn = 2:1:0, cooled at 10 K/ps", "note": "8 cells have it, and the standard error is about 0.08.", "r²SCAN": 1.14, "HSE06": 0.92, "DD-PBE0": 0.57, "HISS": 0.4, "HSE06, relaxed": 0.9}, {"member": "In:Ga:Zn = 2:1:1, cooled at 10 K/ps", "note": "8 cells have it, and the standard error is about 0.06.", "r²SCAN": 0.91, "HSE06": 0.78, "DD-PBE0": 0.4, "HISS": 0.37, "HSE06, relaxed": 0.72}, {"member": "In:Ga:Zn = 4:2:3, cooled at 10 K/ps", "note": "6 cells have it, and the standard error is about 0.16.", "r²SCAN": 0.74, "HSE06": 0.59, "DD-PBE0": 0.21, "HISS": 0.18, "HSE06, relaxed": 0.56}, {"member": "In:Ga:Zn = 2:1:2, cooled at 10 K/ps", "note": "7 cells have it, and the standard error is about 0.09.", "r²SCAN": 0.95, "HSE06": 0.8, "DD-PBE0": 0.42, "HISS": 0.4, "HSE06, relaxed": 0.76}, {"member": "In:Ga:Zn = 2:1:3, cooled at 10 K/ps", "note": "7 cells have it, and the standard error is about 0.05.", "r²SCAN": 0.81, "HSE06": 0.71, "DD-PBE0": 0.35, "HISS": 0.33, "HSE06, relaxed": 0.67}], "agreement": {"margin": 0.22, "all methods": {"on_each_member's_sign": {"agree": 4, "disagree": 0, "too_close_to_tell": 1}, "on_each_pair's_order": {"agree": 0, "disagree": 0, "too_close_to_tell": 10}}, "HSE06 against r²SCAN": {"on_each_member's_sign": {"agree": 5, "disagree": 0}, "on_each_pair's_order": {"agree": 1, "disagree": 0, "too_close_to_tell": 9}, "mean_difference": -0.15, "mean_absolute_difference_as_percent_of_the_mean_size": 16.5, "mean_absolute_difference_in_changes_between_members_as_percent_of_their_mean_size": null}, "DD-PBE0 against r²SCAN": {"on_each_member's_sign": {"agree": 4, "disagree": 0, "too_close_to_tell": 1}, "on_each_pair's_order": {"agree": 1, "disagree": 0, "too_close_to_tell": 9}, "mean_difference": -0.52, "mean_absolute_difference_as_percent_of_the_mean_size": 57.1, "mean_absolute_difference_in_changes_between_members_as_percent_of_their_mean_size": null}, "HISS against r²SCAN": {"on_each_member's_sign": {"agree": 4, "disagree": 0, "too_close_to_tell": 1}, "on_each_pair's_order": {"agree": 0, "disagree": 0, "too_close_to_tell": 10}, "mean_difference": -0.574, "mean_absolute_difference_as_percent_of_the_mean_size": 63.1, "mean_absolute_difference_in_changes_between_members_as_percent_of_their_mean_size": null}, "HSE06, relaxed against r²SCAN": {"on_each_member's_sign": {"agree": 5, "disagree": 0}, "on_each_pair's_order": {"agree": 2, "disagree": 0, "too_close_to_tell": 8}, "mean_difference": -0.188, "mean_absolute_difference_as_percent_of_the_mean_size": 20.7, "mean_absolute_difference_in_changes_between_members_as_percent_of_their_mean_size": null}}}, {"quantity": "the mean over cells of the long-range barrier at charge +1, in eV", "methods_and_checks": ["Plane-wave PAW DFT, in periodic amorphous cells of about 72 metal atoms that a learned potential quenched and r²SCAN relaxed. r²SCAN found the structures, and the hybrids are single points there. DD-PBE0 has 1/ε∞ of exact exchange, and HISS is a double range-separated hybrid. \"HSE06, relaxed\" is no single point, but has each structure converged again in HSE06. The hybrids ran only at each cell's weightiest sites and saddles, of which there are mostly 10 to 25. The film wasn't annealed about the proton. At −1, H may be H⁻ on metal, or a hydroxyl beside two electrons that metals trap, which in In–Ga–Zn oxides is usually the lower. The methods share their cells, so they can agree on a difference that is only the cells' scatter, and the margin is only about one standard error of a difference. D is the diffusivity of one defect of charge +1 on a cell's network of hops, and the barrier is that of the lowest way across it. D at the edge is for the Fermi level at the conduction edge, if the proton freely becomes the cell's lowest hydride or, where that was searched, its lowest hydroxyl beside two trapped electrons, which are assumed not to move. It counts H's own three modes in each. A hydride can in fact hop, which may raise it by several decades where the (+1/−1) level is in the gap, while a lower form at −1 would lower it. For H⁺ in crystalline In₂O₃, HSE06's diffusivity at 450 °C was 6 times the measured one, within our bar of 30 times, but its activation energy was 44% (0.21 eV) too high, which misses our bar of 25%. In amorphous InGaZnO₄, HSE06's diffusivity (a geometric mean of eight cells) was off from four measured ones by a factor of 12 (from the logarithms' root mean square), within the bar of 30, being about 12 times too low at 100 °C and 19 times too high at 400. Its activation energy was 54% (0.44 eV) over the slope through those four, which misses the bar of 25%, and the other methods' were 46 to 68% over. The search was widened after the first comparison, in which HSE06 had a factor of 14 and 61%. The four are from one study, by way of a later paper's figure, of films rich in H whose ratio we took to be 1:1:1, and don't lie on one line: deuterium's slope up to 200 °C is 0.89 eV, and H's from 300 °C is 1.29. In crystalline ZnO, where we set no bar as measured slopes disagree, HSE06's diffusivity at 300 °C was about 85 times two measured ones, which traps may lower. Models of films' anneals and transistors' drift that were built on like calculations have missed their tests against measurements."], "members": [{"member": "In:Ga:Zn = 2:1:0, cooled at 10 K/ps", "note": "8 cells have it, and the standard error is about 0.04.", "r²SCAN": 1.34, "HSE06": 1.35, "DD-PBE0": 1.36, "HISS": 1.44, "HSE06, relaxed": 1.34}, {"member": "In:Ga:Zn = 2:1:1, cooled at 10 K/ps", "note": "8 cells have it, and the standard error is about 0.06.", "r²SCAN": 1.28, "HSE06": 1.32, "DD-PBE0": 1.34, "HISS": 1.44, "HSE06, relaxed": 1.33}, {"member": "In:Ga:Zn = 4:2:3, cooled at 10 K/ps", "note": "6 cells have it, and the standard error is about 0.08.", "r²SCAN": 1.44, "HSE06": 1.5, "DD-PBE0": 1.51, "HISS": 1.58, "HSE06, relaxed": 1.49}, {"member": "In:Ga:Zn = 2:1:2, cooled at 10 K/ps", "note": "6 cells have it, and the standard error is about 0.07.", "r²SCAN": 1.28, "HSE06": 1.34, "DD-PBE0": 1.35, "HISS": 1.45, "HSE06, relaxed": 1.33}, {"member": "In:Ga:Zn = 2:1:3, cooled at 10 K/ps", "note": "7 cells have it, and the standard error is about 0.05.", "r²SCAN": 1.31, "HSE06": 1.35, "DD-PBE0": 1.36, "HISS": 1.44, "HSE06, relaxed": 1.35}], "agreement": {"margin": 0.11, "all methods": {"on_each_member's_sign": {"agree": 5, "disagree": 0}, "on_each_pair's_order": {"agree": 3, "disagree": 0, "too_close_to_tell": 7}}, "HSE06 against r²SCAN": {"on_each_member's_sign": {"agree": 5, "disagree": 0}, "on_each_pair's_order": {"agree": 3, "disagree": 0, "too_close_to_tell": 7}, "mean_difference": 0.042, "mean_absolute_difference_as_percent_of_the_mean_size": 3.2, "mean_absolute_difference_in_changes_between_members_as_percent_of_their_mean_size": null}, "DD-PBE0 against r²SCAN": {"on_each_member's_sign": {"agree": 5, "disagree": 0}, "on_each_pair's_order": {"agree": 3, "disagree": 0, "too_close_to_tell": 7}, "mean_difference": 0.054, "mean_absolute_difference_as_percent_of_the_mean_size": 4.1, "mean_absolute_difference_in_changes_between_members_as_percent_of_their_mean_size": null}, "HISS against r²SCAN": {"on_each_member's_sign": {"agree": 5, "disagree": 0}, "on_each_pair's_order": {"agree": 3, "disagree": 0, "too_close_to_tell": 7}, "mean_difference": 0.14, "mean_absolute_difference_as_percent_of_the_mean_size": 10.5, "mean_absolute_difference_in_changes_between_members_as_percent_of_their_mean_size": null}, "HSE06, relaxed against r²SCAN": {"on_each_member's_sign": {"agree": 5, "disagree": 0}, "on_each_pair's_order": {"agree": 3, "disagree": 0, "too_close_to_tell": 7}, "mean_difference": 0.038, "mean_absolute_difference_as_percent_of_the_mean_size": 2.9, "mean_absolute_difference_in_changes_between_members_as_percent_of_their_mean_size": null}}}, {"quantity": "the mean over cells of the formation energy at charge +1 at the top of the lowest way of hops across a cell, with the Fermi level at the conduction edge, in eV", "methods_and_checks": ["Plane-wave PAW DFT, in periodic amorphous cells of about 72 metal atoms that a learned potential quenched and r²SCAN relaxed. r²SCAN found the structures, and the hybrids are single points there. DD-PBE0 has 1/ε∞ of exact exchange, and HISS is a double range-separated hybrid. \"HSE06, relaxed\" is no single point, but has each structure converged again in HSE06. The hybrids ran only at each cell's weightiest sites and saddles, of which there are mostly 10 to 25. The film wasn't annealed about the proton. At −1, H may be H⁻ on metal, or a hydroxyl beside two electrons that metals trap, which in In–Ga–Zn oxides is usually the lower. The methods share their cells, so they can agree on a difference that is only the cells' scatter, and the margin is only about one standard error of a difference. A formation energy has the Fermi level at the same method's conduction edge, with the atoms at rest, counts O from ½O₂ and H from ½H₂, and has Kumagai and Oba's correction for a charge's images, as the mean over the cell's converged structures at that charge. The level is the Fermi level at which the lowest forms that were found at the two charges tie, wherever they lie in the cell. It's counted from that edge, so one in the gap is negative. For H⁺ in crystalline In₂O₃, HSE06's diffusivity at 450 °C was 6 times the measured one, within our bar of 30 times, but its activation energy was 44% (0.21 eV) too high, which misses our bar of 25%. In amorphous InGaZnO₄, HSE06's diffusivity (a geometric mean of eight cells) was off from four measured ones by a factor of 12 (from the logarithms' root mean square), within the bar of 30, being about 12 times too low at 100 °C and 19 times too high at 400. Its activation energy was 54% (0.44 eV) over the slope through those four, which misses the bar of 25%, and the other methods' were 46 to 68% over. The search was widened after the first comparison, in which HSE06 had a factor of 14 and 61%. The four are from one study, by way of a later paper's figure, of films rich in H whose ratio we took to be 1:1:1, and don't lie on one line: deuterium's slope up to 200 °C is 0.89 eV, and H's from 300 °C is 1.29. In crystalline ZnO, where we set no bar as measured slopes disagree, HSE06's diffusivity at 300 °C was about 85 times two measured ones, which traps may lower. Models of films' anneals and transistors' drift that were built on like calculations have missed their tests against measurements."], "members": [{"member": "In:Ga:Zn = 2:1:0, cooled at 10 K/ps", "note": "8 cells have it, and the standard error is about 0.03.", "r²SCAN": -0.08, "HSE06": 0.05, "DD-PBE0": 0.39, "HISS": 0.43, "HSE06, relaxed": 0.1}, {"member": "In:Ga:Zn = 2:1:1, cooled at 10 K/ps", "note": "8 cells have it, and the standard error is about 0.03.", "r²SCAN": -0.12, "HSE06": 0.08, "DD-PBE0": 0.44, "HISS": 0.48, "HSE06, relaxed": 0.13}, {"member": "In:Ga:Zn = 4:2:3, cooled at 10 K/ps", "note": "6 cells have it, and the standard error is about 0.04.", "r²SCAN": -0.04, "HSE06": 0.17, "DD-PBE0": 0.54, "HISS": 0.56, "HSE06, relaxed": 0.2}, {"member": "In:Ga:Zn = 2:1:2, cooled at 10 K/ps", "note": "6 cells have it, and the standard error is about 0.05.", "r²SCAN": -0.17, "HSE06": 0.04, "DD-PBE0": 0.4, "HISS": 0.38, "HSE06, relaxed": 0.06}, {"member": "In:Ga:Zn = 2:1:3, cooled at 10 K/ps", "note": "7 cells have it, and the standard error is about 0.04.", "r²SCAN": -0.1, "HSE06": 0.07, "DD-PBE0": 0.41, "HISS": 0.44, "HSE06, relaxed": 0.11}], "agreement": {"margin": 0.07, "all methods": {"on_each_member's_sign": {"agree": 0, "disagree": 4, "too_close_to_tell": 1}, "on_each_pair's_order": {"agree": 1, "disagree": 0, "too_close_to_tell": 9}}, "HSE06 against r²SCAN": {"on_each_member's_sign": {"agree": 0, "disagree": 1, "too_close_to_tell": 4}, "on_each_pair's_order": {"agree": 2, "disagree": 0, "too_close_to_tell": 8}, "mean_difference": 0.184, "mean_absolute_difference_as_percent_of_the_mean_size": 180.4, "mean_absolute_difference_in_changes_between_members_as_percent_of_their_mean_size": null}, "DD-PBE0 against r²SCAN": {"on_each_member's_sign": {"agree": 0, "disagree": 4, "too_close_to_tell": 1}, "on_each_pair's_order": {"agree": 2, "disagree": 0, "too_close_to_tell": 8}, "mean_difference": 0.538, "mean_absolute_difference_as_percent_of_the_mean_size": 527.5, "mean_absolute_difference_in_changes_between_members_as_percent_of_their_mean_size": null}, "HISS against r²SCAN": {"on_each_member's_sign": {"agree": 0, "disagree": 4, "too_close_to_tell": 1}, "on_each_pair's_order": {"agree": 2, "disagree": 0, "too_close_to_tell": 8}, "mean_difference": 0.56, "mean_absolute_difference_as_percent_of_the_mean_size": 549.0, "mean_absolute_difference_in_changes_between_members_as_percent_of_their_mean_size": null}, "HSE06, relaxed against r²SCAN": {"on_each_member's_sign": {"agree": 0, "disagree": 3, "too_close_to_tell": 2}, "on_each_pair's_order": {"agree": 1, "disagree": 0, "too_close_to_tell": 9}, "mean_difference": 0.222, "mean_absolute_difference_as_percent_of_the_mean_size": 217.6, "mean_absolute_difference_in_changes_between_members_as_percent_of_their_mean_size": null}}}, {"quantity": "the mean over cells of log10 of D, in cm²/s, at 300 °C", "methods_and_checks": ["Plane-wave PAW DFT, in periodic amorphous cells of about 72 metal atoms that a learned potential quenched and r²SCAN relaxed. r²SCAN found the structures, and the hybrids are single points there. DD-PBE0 has 1/ε∞ of exact exchange, and HISS is a double range-separated hybrid. \"HSE06, relaxed\" is no single point, but has each structure converged again in HSE06. The hybrids ran only at each cell's weightiest sites and saddles, of which there are mostly 10 to 25. The film wasn't annealed about the proton. At −1, H may be H⁻ on metal, or a hydroxyl beside two electrons that metals trap, which in In–Ga–Zn oxides is usually the lower. The methods share their cells, so they can agree on a difference that is only the cells' scatter, and the margin is only about one standard error of a difference. D is the diffusivity of one defect of charge +1 on a cell's network of hops, and the barrier is that of the lowest way across it. D at the edge is for the Fermi level at the conduction edge, if the proton freely becomes the cell's lowest hydride or, where that was searched, its lowest hydroxyl beside two trapped electrons, which are assumed not to move. It counts H's own three modes in each. A hydride can in fact hop, which may raise it by several decades where the (+1/−1) level is in the gap, while a lower form at −1 would lower it. For H⁺ in crystalline In₂O₃, HSE06's diffusivity at 450 °C was 6 times the measured one, within our bar of 30 times, but its activation energy was 44% (0.21 eV) too high, which misses our bar of 25%. In amorphous InGaZnO₄, HSE06's diffusivity (a geometric mean of eight cells) was off from four measured ones by a factor of 12 (from the logarithms' root mean square), within the bar of 30, being about 12 times too low at 100 °C and 19 times too high at 400. Its activation energy was 54% (0.44 eV) over the slope through those four, which misses the bar of 25%, and the other methods' were 46 to 68% over. The search was widened after the first comparison, in which HSE06 had a factor of 14 and 61%. The four are from one study, by way of a later paper's figure, of films rich in H whose ratio we took to be 1:1:1, and don't lie on one line: deuterium's slope up to 200 °C is 0.89 eV, and H's from 300 °C is 1.29. In crystalline ZnO, where we set no bar as measured slopes disagree, HSE06's diffusivity at 300 °C was about 85 times two measured ones, which traps may lower. Models of films' anneals and transistors' drift that were built on like calculations have missed their tests against measurements."], "members": [{"member": "In:Ga:Zn = 2:1:0, cooled at 10 K/ps", "note": "8 cells have it, and the standard error is about 0.3.", "r²SCAN": -12.6, "HSE06": -12.5, "DD-PBE0": -12.6, "HISS": -13.3, "HSE06, relaxed": -12.5}, {"member": "In:Ga:Zn = 2:1:1, cooled at 10 K/ps", "note": "8 cells have it, and the standard error is about 0.6.", "r²SCAN": -12.2, "HSE06": -12.3, "DD-PBE0": -12.4, "HISS": -13.1, "HSE06, relaxed": -12.4}, {"member": "In:Ga:Zn = 4:2:3, cooled at 10 K/ps", "note": "6 cells have it, and the standard error is about 0.5.", "r²SCAN": -12.9, "HSE06": -13.3, "DD-PBE0": -13.4, "HISS": -14.0, "HSE06, relaxed": -13.2}, {"member": "In:Ga:Zn = 2:1:2, cooled at 10 K/ps", "note": "6 cells have it, and the standard error is about 0.5.", "r²SCAN": -12.0, "HSE06": -12.2, "DD-PBE0": -12.3, "HISS": -13.0, "HSE06, relaxed": -12.1}, {"member": "In:Ga:Zn = 2:1:3, cooled at 10 K/ps", "note": "7 cells have it, and the standard error is about 0.5.", "r²SCAN": -12.2, "HSE06": -12.5, "DD-PBE0": -12.5, "HISS": -13.1, "HSE06, relaxed": -12.5}], "agreement": {"margin": 0.83, "all methods": {"on_each_member's_sign": {"agree": 5, "disagree": 0}, "on_each_pair's_order": {"agree": 1, "disagree": 0, "too_close_to_tell": 9}}, "HSE06 against r²SCAN": {"on_each_member's_sign": {"agree": 5, "disagree": 0}, "on_each_pair's_order": {"agree": 1, "disagree": 0, "too_close_to_tell": 9}, "mean_difference": -0.18, "mean_absolute_difference_as_percent_of_the_mean_size": 1.8, "mean_absolute_difference_in_changes_between_members_as_percent_of_their_mean_size": null}, "DD-PBE0 against r²SCAN": {"on_each_member's_sign": {"agree": 5, "disagree": 0}, "on_each_pair's_order": {"agree": 1, "disagree": 0, "too_close_to_tell": 9}, "mean_difference": -0.26, "mean_absolute_difference_as_percent_of_the_mean_size": 2.1, "mean_absolute_difference_in_changes_between_members_as_percent_of_their_mean_size": null}, "HISS against r²SCAN": {"on_each_member's_sign": {"agree": 5, "disagree": 0}, "on_each_pair's_order": {"agree": 1, "disagree": 0, "too_close_to_tell": 9}, "mean_difference": -0.92, "mean_absolute_difference_as_percent_of_the_mean_size": 7.4, "mean_absolute_difference_in_changes_between_members_as_percent_of_their_mean_size": null}, "HSE06, relaxed against r²SCAN": {"on_each_member's_sign": {"agree": 5, "disagree": 0}, "on_each_pair's_order": {"agree": 1, "disagree": 0, "too_close_to_tell": 9}, "mean_difference": -0.16, "mean_absolute_difference_as_percent_of_the_mean_size": 1.6, "mean_absolute_difference_in_changes_between_members_as_percent_of_their_mean_size": null}}}, {"quantity": "the mean over cells of log10 of D at the edge, in cm²/s, at 300 °C", "methods_and_checks": ["Plane-wave PAW DFT, in periodic amorphous cells of about 72 metal atoms that a learned potential quenched and r²SCAN relaxed. r²SCAN found the structures, and the hybrids are single points there. DD-PBE0 has 1/ε∞ of exact exchange, and HISS is a double range-separated hybrid. \"HSE06, relaxed\" is no single point, but has each structure converged again in HSE06. The hybrids ran only at each cell's weightiest sites and saddles, of which there are mostly 10 to 25. The film wasn't annealed about the proton. At −1, H may be H⁻ on metal, or a hydroxyl beside two electrons that metals trap, which in In–Ga–Zn oxides is usually the lower. The methods share their cells, so they can agree on a difference that is only the cells' scatter, and the margin is only about one standard error of a difference. D is the diffusivity of one defect of charge +1 on a cell's network of hops, and the barrier is that of the lowest way across it. D at the edge is for the Fermi level at the conduction edge, if the proton freely becomes the cell's lowest hydride or, where that was searched, its lowest hydroxyl beside two trapped electrons, which are assumed not to move. It counts H's own three modes in each. A hydride can in fact hop, which may raise it by several decades where the (+1/−1) level is in the gap, while a lower form at −1 would lower it. For H⁺ in crystalline In₂O₃, HSE06's diffusivity at 450 °C was 6 times the measured one, within our bar of 30 times, but its activation energy was 44% (0.21 eV) too high, which misses our bar of 25%. In amorphous InGaZnO₄, HSE06's diffusivity (a geometric mean of eight cells) was off from four measured ones by a factor of 12 (from the logarithms' root mean square), within the bar of 30, being about 12 times too low at 100 °C and 19 times too high at 400. Its activation energy was 54% (0.44 eV) over the slope through those four, which misses the bar of 25%, and the other methods' were 46 to 68% over. The search was widened after the first comparison, in which HSE06 had a factor of 14 and 61%. The four are from one study, by way of a later paper's figure, of films rich in H whose ratio we took to be 1:1:1, and don't lie on one line: deuterium's slope up to 200 °C is 0.89 eV, and H's from 300 °C is 1.29. In crystalline ZnO, where we set no bar as measured slopes disagree, HSE06's diffusivity at 300 °C was about 85 times two measured ones, which traps may lower. Models of films' anneals and transistors' drift that were built on like calculations have missed their tests against measurements."], "members": [{"member": "In:Ga:Zn = 2:1:0, cooled at 10 K/ps", "note": "8 cells have it, and the standard error is about 0.3.", "r²SCAN": -12.6, "HSE06": -12.5, "DD-PBE0": -12.6, "HISS": -13.3, "HSE06, relaxed": -12.5}, {"member": "In:Ga:Zn = 2:1:1, cooled at 10 K/ps", "note": "8 cells have it, and the standard error is about 0.6.", "r²SCAN": -12.2, "HSE06": -12.3, "DD-PBE0": -12.4, "HISS": -13.1, "HSE06, relaxed": -12.4}, {"member": "In:Ga:Zn = 4:2:3, cooled at 10 K/ps", "note": "6 cells have it, and the standard error is about 0.5.", "r²SCAN": -12.9, "HSE06": -13.3, "DD-PBE0": -13.4, "HISS": -14.0, "HSE06, relaxed": -13.2}, {"member": "In:Ga:Zn = 2:1:2, cooled at 10 K/ps", "note": "6 cells have it, and the standard error is about 0.5.", "r²SCAN": -12.0, "HSE06": -12.2, "DD-PBE0": -12.3, "HISS": -13.0, "HSE06, relaxed": -12.1}, {"member": "In:Ga:Zn = 2:1:3, cooled at 10 K/ps", "note": "7 cells have it, and the standard error is about 0.5.", "r²SCAN": -12.2, "HSE06": -12.5, "DD-PBE0": -12.9, "HISS": -13.2, "HSE06, relaxed": -12.5}], "agreement": {"margin": 0.83, "all methods": {"on_each_member's_sign": {"agree": 5, "disagree": 0}, "on_each_pair's_order": {"agree": 1, "disagree": 0, "too_close_to_tell": 9}}, "HSE06 against r²SCAN": {"on_each_member's_sign": {"agree": 5, "disagree": 0}, "on_each_pair's_order": {"agree": 1, "disagree": 0, "too_close_to_tell": 9}, "mean_difference": -0.18, "mean_absolute_difference_as_percent_of_the_mean_size": 1.8, "mean_absolute_difference_in_changes_between_members_as_percent_of_their_mean_size": null}, "DD-PBE0 against r²SCAN": {"on_each_member's_sign": {"agree": 5, "disagree": 0}, "on_each_pair's_order": {"agree": 1, "disagree": 0, "too_close_to_tell": 9}, "mean_difference": -0.34, "mean_absolute_difference_as_percent_of_the_mean_size": 2.7, "mean_absolute_difference_in_changes_between_members_as_percent_of_their_mean_size": null}, "HISS against r²SCAN": {"on_each_member's_sign": {"agree": 5, "disagree": 0}, "on_each_pair's_order": {"agree": 1, "disagree": 0, "too_close_to_tell": 9}, "mean_difference": -0.94, "mean_absolute_difference_as_percent_of_the_mean_size": 7.6, "mean_absolute_difference_in_changes_between_members_as_percent_of_their_mean_size": null}, "HSE06, relaxed against r²SCAN": {"on_each_member's_sign": {"agree": 5, "disagree": 0}, "on_each_pair's_order": {"agree": 1, "disagree": 0, "too_close_to_tell": 9}, "mean_difference": -0.16, "mean_absolute_difference_as_percent_of_the_mean_size": 1.6, "mean_absolute_difference_in_changes_between_members_as_percent_of_their_mean_size": null}}}]}